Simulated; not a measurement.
{"formula": "CoPdO2", "space_group": "R-3m", "property": "the elastic constants, and the bulk, shear and Young's moduli", "method": {"name": "small strains, starting from the crystal as relaxed in r²SCAN+D3", "program": "our DFT code", "run_in": "r²SCAN+D3", "as_run": ["Our DFT code strained the relaxed crystal, in r²SCAN+D3."], "in_general": "The cell is strained slightly along each independent direction, its atoms are relaxed, and the elastic constants are read from the stresses, in the ground state's own method and magnetic order. The moduli are Hill's means for a dense polycrystal at 0 K. They say how a perfect crystal gives at first, and nothing of when it yields or breaks. Our DFT code, VASP or ABINIT gives the forces and stresses, and our own scripts fit the constants to them. Outside our DFT code they also relax the atoms, and they correct VASP's stress for its cutoff."}, "notes": ["Our DFT code strained the relaxed crystal, in r²SCAN+D3."], "structure": {"cell": {"a": 2.814, "c": 17.718}, "sites": [["Co", "3a", 0, 0, 0], ["Pd", "3b", 0, 0, 0.5], ["O", "6c", 0, 0, 0.3875]], "relaxed_in": "r²SCAN+D3", "starting_structure": "a calculated one from the Materials Project"}, "values": {"bulk_modulus_in_GPa": 235, "shear_modulus_in_GPa": 97, "Young's_modulus_in_GPa": 257}, "notes_on_the_results": {"notes": ["Elastic constants in GPa (atoms relaxed under strains of about 2%, x along a and y in the plane of a and b): C₁₁ = 359, C₁₂ = 136, C₁₃ = 144, C₃₃ = 614, C₄₄ = 60.1, C₁₄ = −5.0.", "A polycrystal, by Hill's mean: bulk modulus 235 GPa, shear modulus 97.4 GPa, Young's modulus 257 GPa, Poisson's ratio 0.32."]}, "run_times": {"this_calculation": ["Our DFT code, r²SCAN+D3 relaxation in a fixed cell for the elastic constants, 4 runs (4 atoms, 26×26×26 k-mesh): from 99 s to 2.6 min (both of those: 3 steps) on 16 vCPUs, summing to 7.9 min."]}}